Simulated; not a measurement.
{"series": "A free film of tetragonal (P4₂/nmc) Hf0.5Zr0.5O2 with (101) faces, 6 layers of cations thick, at its crystal's own lattice, with both faces ended alike, doped with 1 × (1 La for Hf and 1 interstitial H) in the cell", "what_changes": "the ending", "about": "These values are gathered from the members' own records, and the series may have further members that aren't given here. A pair of members is compared in the methods that have both. The methods disagree on it if two put it in opposite orders, each by more than any stated margin, and it's otherwise too close to tell if one is within that margin. Signs are counted likewise. A percentage is null where the mean size is within the margin. Agreement between methods doesn't show that they're right.", "quantities": [{"quantity": "the segregation energy from the middle to the top layer, in eV for each atom of the first-named dopant", "methods_and_checks": ["Single points, in VASP unless another code is named, on r²SCAN+rVV10 structures that the learned potential PET-MAD searched, at 0 K with static nuclei. One-shot HSE06 is HSE06's energy and levels on r²SCAN+rVV10's orbitals, without self-consistency. Each member is in the lowest form that was found to keep its phase and its dopants' depth, and their sites in those needn't be alike. r²SCAN+rVV10's segregation energies, against 4 estimated from annealed surfaces (Y in ZrO2 and Al2O3, Ca in MgO and Mg in Al2O3): 143% off on average (our mark is 50%), and 3 are too large in size; 4 of 4 have the right sign. This missed our marks. Their trends across dopants, and the solution energies, are unchecked. A search with twice the effort, from another seed, found a lower form, by over 0.05 eV a cell, in 3 of 35 of the dopants' depths that keep their phase. The largest gain was 1.05 eV a cell, or 70% of their mean solution energy."], "members": [{"member": "bare", "note": "Its record lists doubts. With the dopants in the middle, the bonds of a face's layer change by 0.32 Å, though the film passes our mark, so the values that count from it include that rearrangement.", "r²SCAN+rVV10": -2.703, "r²SCAN": -2.576, "PBEsol": -2.46, "LDA": -2.727, "one-shot HSE06": -2.577}, {"member": "2 × (H2O taken up) on each face", "r²SCAN+rVV10": -1.803, "r²SCAN": -1.551, "PBEsol": -1.613, "LDA": -2.045, "one-shot HSE06": -1.469}], "agreement": {"margin": 0.03, "all methods": {"on_each_member's_sign": {"agree": 2, "disagree": 0}, "on_each_pair's_order": {"agree": 1, "disagree": 0}}, "r²SCAN against r²SCAN+rVV10": {"on_each_member's_sign": {"agree": 2, "disagree": 0}, "on_each_pair's_order": {"agree": 1, "disagree": 0}, "mean_difference": 0.189, "mean_absolute_difference_as_percent_of_the_mean_size": 8.4, "mean_absolute_difference_in_changes_between_members_as_percent_of_their_mean_size": 13.9}, "PBEsol against r²SCAN+rVV10": {"on_each_member's_sign": {"agree": 2, "disagree": 0}, "on_each_pair's_order": {"agree": 1, "disagree": 0}, "mean_difference": 0.216, "mean_absolute_difference_as_percent_of_the_mean_size": 9.6, "mean_absolute_difference_in_changes_between_members_as_percent_of_their_mean_size": 5.9}, "LDA against r²SCAN+rVV10": {"on_each_member's_sign": {"agree": 2, "disagree": 0}, "on_each_pair's_order": {"agree": 1, "disagree": 0}, "mean_difference": -0.133, "mean_absolute_difference_as_percent_of_the_mean_size": 5.9, "mean_absolute_difference_in_changes_between_members_as_percent_of_their_mean_size": 24.2}, "one-shot HSE06 against r²SCAN+rVV10": {"on_each_member's_sign": {"agree": 2, "disagree": 0}, "on_each_pair's_order": {"agree": 1, "disagree": 0}, "mean_difference": 0.23, "mean_absolute_difference_as_percent_of_the_mean_size": 10.2, "mean_absolute_difference_in_changes_between_members_as_percent_of_their_mean_size": 23.1}}}, {"quantity": "the segregation energy from the middle to the second layer, in eV for each atom of the first-named dopant", "methods_and_checks": ["Single points, in VASP unless another code is named, on r²SCAN+rVV10 structures that the learned potential PET-MAD searched, at 0 K with static nuclei. One-shot HSE06 is HSE06's energy and levels on r²SCAN+rVV10's orbitals, without self-consistency. Each member is in the lowest form that was found to keep its phase and its dopants' depth, and their sites in those needn't be alike. r²SCAN+rVV10's segregation energies, against 4 estimated from annealed surfaces (Y in ZrO2 and Al2O3, Ca in MgO and Mg in Al2O3): 143% off on average (our mark is 50%), and 3 are too large in size; 4 of 4 have the right sign. This missed our marks. Their trends across dopants, and the solution energies, are unchecked. A search with twice the effort, from another seed, found a lower form, by over 0.05 eV a cell, in 3 of 35 of the dopants' depths that keep their phase. The largest gain was 1.05 eV a cell, or 70% of their mean solution energy."], "members": [{"member": "bare", "note": "Its record lists doubts. With the dopants in the middle, the bonds of a face's layer change by 0.32 Å, though the film passes our mark, so the values that count from it include that rearrangement.", "r²SCAN+rVV10": -0.36, "r²SCAN": -0.34, "PBEsol": -0.437, "LDA": -0.555, "one-shot HSE06": -0.41}, {"member": "2 × (H2O taken up) on each face", "r²SCAN+rVV10": -0.602, "r²SCAN": -0.498, "PBEsol": -0.581, "LDA": -0.758, "one-shot HSE06": -0.432}], "agreement": {"margin": 0.03, "all methods": {"on_each_member's_sign": {"agree": 2, "disagree": 0}, "on_each_pair's_order": {"agree": 0, "disagree": 0, "too_close_to_tell": 1}}, "r²SCAN against r²SCAN+rVV10": {"on_each_member's_sign": {"agree": 2, "disagree": 0}, "on_each_pair's_order": {"agree": 1, "disagree": 0}, "mean_difference": 0.062, "mean_absolute_difference_as_percent_of_the_mean_size": 12.9, "mean_absolute_difference_in_changes_between_members_as_percent_of_their_mean_size": 34.7}, "PBEsol against r²SCAN+rVV10": {"on_each_member's_sign": {"agree": 2, "disagree": 0}, "on_each_pair's_order": {"agree": 1, "disagree": 0}, "mean_difference": -0.028, "mean_absolute_difference_as_percent_of_the_mean_size": 10.2, "mean_absolute_difference_in_changes_between_members_as_percent_of_their_mean_size": 40.5}, "LDA against r²SCAN+rVV10": {"on_each_member's_sign": {"agree": 2, "disagree": 0}, "on_each_pair's_order": {"agree": 1, "disagree": 0}, "mean_difference": -0.176, "mean_absolute_difference_as_percent_of_the_mean_size": 36.5, "mean_absolute_difference_in_changes_between_members_as_percent_of_their_mean_size": 16.1}, "one-shot HSE06 against r²SCAN+rVV10": {"on_each_member's_sign": {"agree": 2, "disagree": 0}, "on_each_pair's_order": {"agree": 0, "disagree": 0, "too_close_to_tell": 1}, "mean_difference": 0.06, "mean_absolute_difference_as_percent_of_the_mean_size": 22.9, "mean_absolute_difference_in_changes_between_members_as_percent_of_their_mean_size": 90.9}}}, {"quantity": "the segregation energy from the second to the top layer, in eV for each atom of the first-named dopant", "methods_and_checks": ["Single points, in VASP unless another code is named, on r²SCAN+rVV10 structures that the learned potential PET-MAD searched, at 0 K with static nuclei. One-shot HSE06 is HSE06's energy and levels on r²SCAN+rVV10's orbitals, without self-consistency. Each member is in the lowest form that was found to keep its phase and its dopants' depth, and their sites in those needn't be alike. r²SCAN+rVV10's segregation energies, against 4 estimated from annealed surfaces (Y in ZrO2 and Al2O3, Ca in MgO and Mg in Al2O3): 143% off on average (our mark is 50%), and 3 are too large in size; 4 of 4 have the right sign. This missed our marks. Their trends across dopants, and the solution energies, are unchecked. A search with twice the effort, from another seed, found a lower form, by over 0.05 eV a cell, in 3 of 35 of the dopants' depths that keep their phase. The largest gain was 1.05 eV a cell, or 70% of their mean solution energy."], "members": [{"member": "bare", "note": "Its record lists doubts. With the dopants in the middle, the bonds of a face's layer change by 0.32 Å, though the film passes our mark, so the values that count from it include that rearrangement.", "r²SCAN+rVV10": -2.343, "r²SCAN": -2.236, "PBEsol": -2.023, "LDA": -2.172, "one-shot HSE06": -2.167}, {"member": "2 × (H2O taken up) on each face", "r²SCAN+rVV10": -1.201, "r²SCAN": -1.053, "PBEsol": -1.032, "LDA": -1.287, "one-shot HSE06": -1.038}], "agreement": {"margin": 0.03, "all methods": {"on_each_member's_sign": {"agree": 2, "disagree": 0}, "on_each_pair's_order": {"agree": 1, "disagree": 0}}, "r²SCAN against r²SCAN+rVV10": {"on_each_member's_sign": {"agree": 2, "disagree": 0}, "on_each_pair's_order": {"agree": 1, "disagree": 0}, "mean_difference": 0.127, "mean_absolute_difference_as_percent_of_the_mean_size": 7.2, "mean_absolute_difference_in_changes_between_members_as_percent_of_their_mean_size": 3.6}, "PBEsol against r²SCAN+rVV10": {"on_each_member's_sign": {"agree": 2, "disagree": 0}, "on_each_pair's_order": {"agree": 1, "disagree": 0}, "mean_difference": 0.244, "mean_absolute_difference_as_percent_of_the_mean_size": 13.8, "mean_absolute_difference_in_changes_between_members_as_percent_of_their_mean_size": 13.2}, "LDA against r²SCAN+rVV10": {"on_each_member's_sign": {"agree": 2, "disagree": 0}, "on_each_pair's_order": {"agree": 1, "disagree": 0}, "mean_difference": 0.0425, "mean_absolute_difference_as_percent_of_the_mean_size": 7.3, "mean_absolute_difference_in_changes_between_members_as_percent_of_their_mean_size": 22.5}, "one-shot HSE06 against r²SCAN+rVV10": {"on_each_member's_sign": {"agree": 2, "disagree": 0}, "on_each_pair's_order": {"agree": 1, "disagree": 0}, "mean_difference": 0.17, "mean_absolute_difference_as_percent_of_the_mean_size": 9.6, "mean_absolute_difference_in_changes_between_members_as_percent_of_their_mean_size": 1.1}}}, {"quantity": "the solution energy in the middle, against the dopants' and the host's own compounds and free H2O at 0 K, in eV for each atom of the first-named dopant", "methods_and_checks": ["Single points, in VASP unless another code is named, on r²SCAN+rVV10 structures that the learned potential PET-MAD searched, at 0 K with static nuclei. One-shot HSE06 is HSE06's energy and levels on r²SCAN+rVV10's orbitals, without self-consistency. Each member is in the lowest form that was found to keep its phase and its dopants' depth, and their sites in those needn't be alike. r²SCAN+rVV10's segregation energies, against 4 estimated from annealed surfaces (Y in ZrO2 and Al2O3, Ca in MgO and Mg in Al2O3): 143% off on average (our mark is 50%), and 3 are too large in size; 4 of 4 have the right sign. This missed our marks. Their trends across dopants, and the solution energies, are unchecked. A search with twice the effort, from another seed, found a lower form, by over 0.05 eV a cell, in 3 of 35 of the dopants' depths that keep their phase. The largest gain was 1.05 eV a cell, or 70% of their mean solution energy."], "members": [{"member": "bare", "note": "Its record lists doubts. With the dopants in the middle, the bonds of a face's layer change by 0.32 Å, though the film passes our mark, so the values that count from it include that rearrangement.", "r²SCAN+rVV10": 0.199, "r²SCAN": 0.16, "PBEsol": 0.112, "LDA": 0.055, "one-shot HSE06": 0.175}, {"member": "2 × (H2O taken up) on each face", "r²SCAN+rVV10": 0.057, "r²SCAN": -0.105, "PBEsol": 0.063, "LDA": 0.297, "one-shot HSE06": -0.108}], "agreement": {"margin": 0.03, "all methods": {"on_each_member's_sign": {"agree": 1, "disagree": 1}, "on_each_pair's_order": {"agree": 0, "disagree": 1}}, "r²SCAN against r²SCAN+rVV10": {"on_each_member's_sign": {"agree": 1, "disagree": 1}, "on_each_pair's_order": {"agree": 1, "disagree": 0}, "mean_difference": -0.101, "mean_absolute_difference_as_percent_of_the_mean_size": 78.5, "mean_absolute_difference_in_changes_between_members_as_percent_of_their_mean_size": 86.6}, "PBEsol against r²SCAN+rVV10": {"on_each_member's_sign": {"agree": 2, "disagree": 0}, "on_each_pair's_order": {"agree": 1, "disagree": 0}, "mean_difference": -0.0405, "mean_absolute_difference_as_percent_of_the_mean_size": 36.3, "mean_absolute_difference_in_changes_between_members_as_percent_of_their_mean_size": 65.5}, "LDA against r²SCAN+rVV10": {"on_each_member's_sign": {"agree": 2, "disagree": 0}, "on_each_pair's_order": {"agree": 0, "disagree": 1}, "mean_difference": 0.048, "mean_absolute_difference_as_percent_of_the_mean_size": 150.0, "mean_absolute_difference_in_changes_between_members_as_percent_of_their_mean_size": 270.4}, "one-shot HSE06 against r²SCAN+rVV10": {"on_each_member's_sign": {"agree": 1, "disagree": 1}, "on_each_pair's_order": {"agree": 1, "disagree": 0}, "mean_difference": -0.0945, "mean_absolute_difference_as_percent_of_the_mean_size": 73.8, "mean_absolute_difference_in_changes_between_members_as_percent_of_their_mean_size": 99.3}}}, {"quantity": "the solution energy in the top layer, against the dopants' and the host's own compounds and free H2O at 0 K, in eV for each atom of the first-named dopant", "methods_and_checks": ["Single points, in VASP unless another code is named, on r²SCAN+rVV10 structures that the learned potential PET-MAD searched, at 0 K with static nuclei. One-shot HSE06 is HSE06's energy and levels on r²SCAN+rVV10's orbitals, without self-consistency. Each member is in the lowest form that was found to keep its phase and its dopants' depth, and their sites in those needn't be alike. r²SCAN+rVV10's segregation energies, against 4 estimated from annealed surfaces (Y in ZrO2 and Al2O3, Ca in MgO and Mg in Al2O3): 143% off on average (our mark is 50%), and 3 are too large in size; 4 of 4 have the right sign. This missed our marks. Their trends across dopants, and the solution energies, are unchecked. A search with twice the effort, from another seed, found a lower form, by over 0.05 eV a cell, in 3 of 35 of the dopants' depths that keep their phase. The largest gain was 1.05 eV a cell, or 70% of their mean solution energy."], "members": [{"member": "bare", "note": "Its record lists doubts. With the dopants in the middle, the bonds of a face's layer change by 0.32 Å, though the film passes our mark, so the values that count from it include that rearrangement.", "r²SCAN+rVV10": -2.504, "r²SCAN": -2.416, "PBEsol": -2.348, "LDA": -2.672, "one-shot HSE06": -2.402}, {"member": "2 × (H2O taken up) on each face", "r²SCAN+rVV10": -1.746, "r²SCAN": -1.656, "PBEsol": -1.55, "LDA": -1.747, "one-shot HSE06": -1.577}], "agreement": {"margin": 0.03, "all methods": {"on_each_member's_sign": {"agree": 2, "disagree": 0}, "on_each_pair's_order": {"agree": 1, "disagree": 0}}, "r²SCAN against r²SCAN+rVV10": {"on_each_member's_sign": {"agree": 2, "disagree": 0}, "on_each_pair's_order": {"agree": 1, "disagree": 0}, "mean_difference": 0.089, "mean_absolute_difference_as_percent_of_the_mean_size": 4.2, "mean_absolute_difference_in_changes_between_members_as_percent_of_their_mean_size": 0.3}, "PBEsol against r²SCAN+rVV10": {"on_each_member's_sign": {"agree": 2, "disagree": 0}, "on_each_pair's_order": {"agree": 1, "disagree": 0}, "mean_difference": 0.176, "mean_absolute_difference_as_percent_of_the_mean_size": 8.3, "mean_absolute_difference_in_changes_between_members_as_percent_of_their_mean_size": 5.3}, "LDA against r²SCAN+rVV10": {"on_each_member's_sign": {"agree": 2, "disagree": 0}, "on_each_pair's_order": {"agree": 1, "disagree": 0}, "mean_difference": -0.0845, "mean_absolute_difference_as_percent_of_the_mean_size": 4.0, "mean_absolute_difference_in_changes_between_members_as_percent_of_their_mean_size": 22.0}, "one-shot HSE06 against r²SCAN+rVV10": {"on_each_member's_sign": {"agree": 2, "disagree": 0}, "on_each_pair's_order": {"agree": 1, "disagree": 0}, "mean_difference": 0.135, "mean_absolute_difference_as_percent_of_the_mean_size": 6.4, "mean_absolute_difference_in_changes_between_members_as_percent_of_their_mean_size": 8.8}}}, {"quantity": "the change in the top's vacuum level over the bottom's, with the dopants in the top layer, in eV", "methods_and_checks": [{"for": ["bare"], "about": "Single points, in VASP unless another code is named, on r²SCAN+rVV10 structures that the learned potential PET-MAD searched, at 0 K with static nuclei. One-shot HSE06 is HSE06's energy and levels on r²SCAN+rVV10's orbitals, without self-consistency. Each member is in the lowest form that was found to keep its phase and its dopants' depth, and their sites in those needn't be alike. It hasn't been checked against measurements. A search with twice the effort, from another seed, found a lower form, by over 0.05 eV a cell, in 3 of 35 of the dopants' depths that keep their phase. The largest gain was 1.05 eV a cell, or 70% of their mean solution energy. A doped film often has several nearly tied forms, and which is lowest can change the vacuum's step by 1 eV, or as much as its whole size."}, {"for": ["2 × (H2O taken up) on each face"], "about": "Single points, in VASP unless another code is named, on r²SCAN+rVV10 structures that the learned potential PET-MAD searched, at 0 K with static nuclei. One-shot HSE06 is HSE06's energy and levels on r²SCAN+rVV10's orbitals, without self-consistency. Each member is in the lowest form that was found to keep its phase and its dopants' depth, and their sites in those needn't be alike. It hasn't been checked against measurements. A search with twice the effort, from another seed, found a lower form, by over 0.05 eV a cell, in 3 of 35 of the dopants' depths that keep their phase. The largest gain was 1.05 eV a cell, or 70% of their mean solution energy. With hydrogen on the faces, the levels depend on which of several nearly tied arrangements is lowest. In 33 of our first 94 watered films with several forms, those within 0.1 eV of each other differed by over 0.5 eV in the vacuum's step, and by up to 1.9 eV, or 30% of an ionisation energy. A doped film often has several nearly tied forms, and which is lowest can change the vacuum's step by 1 eV, or as much as its whole size."}], "members": [{"member": "bare", "note": "Its record lists doubts. With the dopants in the middle, the bonds of a face's layer change by 0.32 Å, though the film passes our mark, so the values that count from it include that rearrangement.", "r²SCAN+rVV10": -1.23, "r²SCAN": -1.22, "PBEsol": -1.2, "LDA": -1.24}, {"member": "2 × (H2O taken up) on each face", "r²SCAN+rVV10": -0.91, "r²SCAN": -0.91, "PBEsol": -0.82, "LDA": -0.81}], "agreement": {"margin": 0.05, "all methods": {"on_each_member's_sign": {"agree": 2, "disagree": 0}, "on_each_pair's_order": {"agree": 1, "disagree": 0}}, "r²SCAN against r²SCAN+rVV10": {"on_each_member's_sign": {"agree": 2, "disagree": 0}, "on_each_pair's_order": {"agree": 1, "disagree": 0}, "mean_difference": 0.005, "mean_absolute_difference_as_percent_of_the_mean_size": 0.5, "mean_absolute_difference_in_changes_between_members_as_percent_of_their_mean_size": 3.1}, "PBEsol against r²SCAN+rVV10": {"on_each_member's_sign": {"agree": 2, "disagree": 0}, "on_each_pair's_order": {"agree": 1, "disagree": 0}, "mean_difference": 0.06, "mean_absolute_difference_as_percent_of_the_mean_size": 5.6, "mean_absolute_difference_in_changes_between_members_as_percent_of_their_mean_size": 18.8}, "LDA against r²SCAN+rVV10": {"on_each_member's_sign": {"agree": 2, "disagree": 0}, "on_each_pair's_order": {"agree": 1, "disagree": 0}, "mean_difference": 0.045, "mean_absolute_difference_as_percent_of_the_mean_size": 5.1, "mean_absolute_difference_in_changes_between_members_as_percent_of_their_mean_size": 34.4}}}]}